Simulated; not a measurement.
{"formula": "RbPaVO4", "space_group": "Imma", "property": "relaxed structure and formation energy", "method": {"name": "r²SCAN+U (U = 1 eV on V)", "program": "dft", "known_error": "On oxides and halides with a U in our tests, it missed measured formation enthalpies by 0.03 eV per atom and volumes by 1% on average."}, "notes": ["A learned potential took the relaxation's first steps, and DFT finished it. No distortion of lower symmetry was looked for, except any that an order of spins or orbitals brings, so the crystal may be unstable against one.", "The values with spin–orbit coupling rest on a further run, with no atom moved and the spins started along c. All the others leave it out. With Pa to Cm we haven't tested the coupling's effect on the formation energy against measurement, and it can differ much between functionals and between programs.", "The hull is built from a list of measured and predicted phases of these elements, in the same method. Most of those were relaxed by a learned potential and then loosely by DFT, which in a few left the potential's cell as it was.", "The energies of the metals with a U, and of O₂, F₂ and Cl₂, each have a shift that is fitted to measured formation enthalpies.", "A label such as O1 counts that element's sites, in the structure's order.", "The formation energy is relative to bcc Rb, tetragonal Pa, V's fitted energy and O₂'s fitted energy.", "Our list of phases has no other structure of this formula, so none was compared.", "Few compounds of Pa have been made, so a missing competing phase is likelier than usual.", "Protactinium has no stable isotope, so this crystal is radioactive.", "Its gap is called direct or indirect in the zone of the magnetic cell, which is twice as large as the crystal's primitive cell and folds its bands.", "In our tests on oxides, the gap in r²SCAN with a U missed measured ones by 0.5 eV on average, and was about as often too wide as too narrow.", "r²SCAN+U can choose the wrong magnetic order, or give one to a crystal that really has none."], "caution": "Some of these results are doubtful; see the notes after them.", "structure": {"cell": {"a": 7.255, "b": 7.29, "c": 8.747}, "sites": [["Rb", "4e", 0, 0.25, 0.6146], ["Pa", "4a", 0, 0, 0], ["V", "4c", 0.25, 0.25, 0.25], ["O", "8h", 0, 0.0641, 0.234], ["O", "8i", 0.1818, 0.25, 0.0052]], "relaxed_in": "r²SCAN+U (U = 1 eV on V)", "before_relaxation": {"source": "a calculated one from the Alexandria database", "space_group": "Imma", "cell": {"a": 7.285, "b": 7.29, "c": 9.066}, "sites": [["Rb", "4e", 0, 0.25, 0.6174], ["Pa", "4a", 0, 0, 0], ["V", "4c", 0.25, 0.25, 0.25], ["O", "8h", 0, 0.0593, 0.2279], ["O", "8i", 0.1831, 0.25, 0.0069]]}}, "values": {"formation_energy_eV_per_atom": -2.851, "energy_above_hull_meV_per_atom": 217, "band_gap_eV": 1.4, "gap_is_direct": false, "least_direct_gap_eV": 1.41, "density_g_per_cm3": 6.19, "volume_Å3_per_atom": 16.52, "magnetic_order": "antiferromagnetic", "kind_of_order_is_decided_in_this_method": false, "net_moment_μB_per_formula_unit": 0.0, "formation_energy_with_spin_orbit_eV_per_atom": -2.865, "band_gap_with_spin_orbit_eV": 1.31, "dimensions_of_bonding": 3, "is_polar": false, "nearest_neighbours_Å": {"Pa–O": 2.1, "V–O": 2.2, "Rb–O": 2.54}, "neighbours": {"Rb": "4 O (2 at 2.54 and 2 at 2.65 Å) [RbO₄ tetrahedron, angles 102 to 131°]", "Pa": "6 O (2 at 2.10 and 4 at 2.25 Å) [PaO₆ octahedron, angles 72 to 108°]", "V": "6 O (2 at 2.20 and 4 at 2.27 Å)", "O1": "1 Pa at 2.10 Å, 2 V at 2.27 Å and 1 Rb at 2.65 Å", "O2": "1 V at 2.20 Å, 2 Pa at 2.25 Å and 1 Rb at 2.54 Å"}, "shortest_distances_of_other_pairs_Å": {"Pa–V": 3.38, "V–V": 3.63, "Pa–Pa": 3.64, "Rb–V": 3.67, "Rb–Pa": 3.83}, "lowest_mixture_of_other_formulas": [{"formula": "RbPaO3", "space_group": "Pm-3m", "share_of_atoms": 0.714, "formation_energy_eV_per_atom": -3.445, "structure_is_from": "the Materials Project"}, {"formula": "VO", "space_group": "Pmmn", "share_of_atoms": 0.286, "formation_energy_eV_per_atom": -2.125, "structure_is_from": "the Materials Project"}], "energy_above_that_mixture_meV_per_atom": 217}, "notes_on_the_results": {"notes": ["The lowest orders that were compared lie within 1 meV per magnetic atom of each other, so in this method the crystal would order only below about 10 K, if at all, unless other pairs of spins couple more strongly.", "Through its 6 O, Pa shares edges with 2 Pa and 4 V. Through its 6 O, V shares edges with 4 Pa and 2 V. That count leaves out Rb.", "The magnetic order is undecided, since the lowest states are too close to rank with confidence.", "The gap depends on the order: in r²SCAN+U and on the same k-points, another state, with a net moment of 3.0 μB per formula unit, has a gap that is 0.06 eV narrower.", "Occupations of the d shells' natural orbitals, out of 1 for each spin, with U = 1 eV on V: V, majority 0.98, 0.96, 0.94, 0.16, 0.14 and minority 0.12, 0.11, 0.04, 0.03 × 2."]}, "run_times": {"relaxation_and_ground_state": ["The learned potential PET-OMat, first guess at the structure, which DFT may not use (14 atoms): 11 s on 4 vCPUs (AMD EPYC).", "r²SCAN+U single point, 11 runs: from 10 s (14 atoms, 3×3×3 k-mesh, light settings) to 93 s (28 atoms, 16 k-points, spin-polarised, light settings) on 4 vCPUs, summing to 8.7 min.", "r²SCAN+U single point, 2 runs (spin-polarised): 22 s (14 atoms, 192 k-points) and 54 s (28 atoms, 96 k-points) on 16 vCPUs (AMD EPYC).", "r²SCAN+U relaxation (14 atoms, 48 k-points, spin-polarised, 7 steps): 33 s on 16 vCPUs (AMD EPYC).", "r²SCAN+U single point with band energies, 3 runs (28 atoms, spin-polarised): from 18 s (3×3×3 k-mesh, bands at 11 k-points) to 43 s (96 k-points, bands at 56 k-points) on 16 vCPUs (AMD EPYC), summing to 94 s.", "r²SCAN+U+SOC single point with band energies (28 atoms, 3×3×3 k-mesh, bands at 11 k-points): 2.7 min on 16 vCPUs (AMD EPYC).", "Together these used 2.2 vCPU-hours."]}}